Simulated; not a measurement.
{"formula": "Ni", "space_group": "Fm-3m", "property": "sound speeds, the Debye temperature, and rough estimates of the thermal conductivity", "method": {"name": "Christoffel's equation for sound, starting from the crystal as relaxed in AM05", "program": "VASP 6.6.1", "run_in": "AM05", "by_quantity": ["Debye temperature, longitudinal speed of sound, transverse speed of sound: AM05, from the elastic constants"], "in_general": "The elastic constants, from strained cells in the ground state's own method, give the speeds and the Debye temperature. Cahill's model gives the conductivity of a glass, and Slack's formula a rough one for the crystal, with no scattering calculated and the anharmonicity guessed from Poisson's ratio. In our test on 51 measured crystals, with r²SCAN's elastic constants, Slack's was typically off by a factor of 2.6, either way. The ground state's own program gives the stresses. Our own scripts fit the elastic constants to them, and apply the published formulas."}, "values": {"longitudinal_sound_speed_of_a_polycrystal_in_km/s": 6.34, "shear_sound_speed_of_a_polycrystal_in_km/s": 3.43, "Debye_mean_of_the_sound_speeds_in_km/s": 3.79, "highest_sound_speed_in_any_direction_in_km/s": 6.8, "lowest_sound_speed_in_any_direction_in_km/s": 2.69, "acoustic_impedance_of_a_polycrystal_in_MRayl": 59.6, "Debye_temperature_from_the_elastic_constants_in_K": 517, "least_lattice_thermal_conductivity_at_300_K_by_Cahill's_model_in_W/(m_K)": 1.27, "lattice_thermal_conductivity_at_300_K_by_Slack's_formula_in_W/(m_K)": null}, "structure": {"cell": {"a": 3.461}, "sites": [["Ni", "4a", 0, 0, 0]], "relaxed_in": "AM05", "starting_structure": "a measured one from the Crystallography Open Database"}, "notes_on_the_results": {"notes": ["Sound, from the elastic constants by VASP's AM05: in a polycrystal 6.34 km/s lengthwise and 3.43 in shear, from a bulk modulus of 230 GPa, a shear modulus of 111 GPa and a density of 9.41 g/cm³. Its acoustic impedance is 59.6 MRayl.", "The three waves' speeds in km/s are 5.84, 4.05 and 4.05 along a. Over all directions they range from 2.69 to 6.80.", "Debye temperature: 517 K, from a mean speed of 3.79 km/s, which is over the single crystal's directions and weights the slowest waves most.", "Cahill's model gives 1.27 W/(m K) at 300 K for the conductivity that its lattice would have as a glass, which is roughly the least that it could have.", "In AM05 it is a metal, whose electrons carry and scatter heat, so Slack's estimate is left out."]}, "run_times": {"this_calculation": ["The learned potential PET-OMat, finite-difference Hessian to precondition DFT's relaxation, 3 runs (1 atom): 1 s each on 4 vCPUs (Intel Xeon), summing to 3 s.", "VASP, AM05 relaxation in a fixed cell for the elastic constants, 3 runs (1 atom, 33×33×33 k-mesh, spin-polarised, 1 step): 37 s to 4.7 min each on 16 vCPUs, summing to 9.8 min.", "Together these used 2.6 vCPU-hours."]}}